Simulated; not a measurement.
{"material": "amorphous SiO₂/largely crystalline HfO₂ with an oxide layer of 75% P and 25% Ga", "family": "dipole layers between amorphous silica and largely crystalline hafnia", "design": {"dopant": "P", "codopant": "Ga", "share": 25}, "added_cations_1e14_per_cm2": {"Ga": 1.81, "P": 5.44}, "method": "Learned potentials made this structure. NEP89 quenched the two films, and PET-MAD relaxed them, and then, with every mass set to 25 u, melted the middle of the stack at 5000 K, held it at 3200 K for 4.5 ps, cooled it to 1400 K in 9 ps and then to 100 K, and relaxed it. r²SCAN at 500 eV (PAW, Γ point, dipole correction) then relaxed it for up to 12 steps, towards 0.12 eV/Å. Atoms tagged 0 stayed where the potentials put them, and those tagged 2 moved as one body. The undoped stacks' and crystalline oxides' values were calculated beforehand in the DFT code, with the same PAW files. A threshold shift is the vacuum step of a blank, which is the same stack with a layer of HfO₂, less this stack's. In trials with P alone, no chain of bonds joined the silica to the hafnia in 3 of 16 cells. The shift of such a cell is that of two separate faces with the oxide between them, and not of a bonded gate stack.", "check_against_measurements": "This method missed its check: for six elements, differences between mean shifts were 0.32 V off, where 0.25 was allowed and predicting no change gives 0.44. That supports a large change's direction, and not its size. The other quantities are unchecked. No measured shift was compared for Ga. No measured shift was compared for P.", "limits": "There is no silicon channel, gate metal or fixed charge, and the layer was put at the interface by hand. The potentials have no explicit long-range electrostatics. PET-MAD's energies favour large dipoles more than r²SCAN's do, so it probably exaggerates differences between layers. The slab's free faces can set its gap. The melt's height is fixed by an assumed volume for each oxide, which the added thickness mostly repeats.", "note": "This is one small glass. Its step scatters from glass to glass by 0.6 to 1.2 V, depending on the layer, so only the mean of many is a prediction. A state's shares are as the DFT code divides it among the atoms, and another division would give other shares.", "zero_of_the_shifts": "The blank only adds HfO₂ to HfO₂, which should shift nothing, yet its vacuum step lies 0.26 ± 0.05 V from that of the stack with no layer, for an unknown cause. So the zero of these shifts is unsure by about that much, and those from the blank were mostly more negative than the measured ones.", "threshold_shift_of_all_cells_V": {"mean": -0.287, "standard_error": 0.1, "cells": 124, "mean_from_the_stack_with_no_layer": -0.021}, "r2SCAN": {"vacuum_step_hafnia_less_silica_eV": -2.393, "slab_gap_eV": 3.603, "highest_filled_state_shares": {"O": 0.96, "Si": 0.0, "Hf": 0.03, "Ga": 0.0, "P": 0.0}, "lowest_empty_state_shares": {"O": 0.43, "Si": 0.0, "Hf": 0.48, "Ga": 0.09, "P": 0.0}, "threshold_shift_V": 1.597, "largest_force_left_eV_per_angstrom": 0.228, "dopants": {"Ga": {"effective_coordination_number": 4.31, "oxygen_bond_angstrom": 1.864, "share_of_its_oxygens_on_Si": 0.0, "share_of_its_oxygens_on_Hf": 1.0}, "P": {"effective_coordination_number": 3.93, "oxygen_bond_angstrom": 1.538, "share_of_its_oxygens_on_Si": 0.05, "share_of_its_oxygens_on_Hf": 0.86}}, "Si_O_Si_bridges": 48, "oxygens_on_one_Si": 1, "O_O_bonds": 0}, "structure_from_the_learned_potentials": {"cell_angstrom": [10.5, 10.5, 30.0], "elements": "O Si O O Si O O O Si O O O Si Si O O Si O O Si Si Si O O O O O O O Si Si O O Si O Si Si O Si O O O O O O O Si O O Si O Si O Si O Si O O O Si O O O Si O O Si Si O O O O O O Hf O O Hf O Hf O Hf O O Hf O O O O O O Hf O O Hf Hf O O Hf O Hf O O O O O O Hf Hf Hf O Hf O Hf Hf O Hf O O O O Hf O O O Hf Hf O O Hf O O O Hf O O Hf O O O Hf O O O Ga O O Ga O O O O O P O O P P O O O O O O O P O P O P", "tags": "11101001111001111000000001101101110011010000100011111010011010010000101122212222121121212211212111112211211111222112112211221221122212111222122111111111111111111111111111", "positions_angstrom": [[2.338, 4.003, 15.101], [9.708, 9.481, 12.071], [5.98, 6.191, 9.15], [5.727, 4.44, 7.377], [4.109, 8.179, 11.743], [9.86, 3.636, 5.978], [4.069, 10.345, 7.716], [7.563, 7.857, 10.51], [0.733, 1.576, 11.933], [6.855, 3.885, 9.75], [5.595, 8.019, 12.414], [3.89, 1.062, 5.374], [5.192, 7.603, 6.162], [6.169, 1.131, 10.924], [1.016, 4.647, 10.049], [3.241, 5.721, 9.144], [1.641, 5.959, 9.293], [2.062, 2.992, 5.726], [9.553, 6.292, 6.136], [6.739, 4.906, 8.535], [4.602, 10.347, 6.171], [10.162, 10.208, 6.604], [0.714, 2.523, 7.914], [4.682, 3.587, 5.29], [3.867, 2.398, 7.632], [8.278, 9.061, 12.734], [2.254, 1.289, 12.363], [0.279, 1.008, 5.806], [8.902, 2.292, 9.154], [8.506, 8.652, 9.446], [3.622, 2.554, 6.013], [1.314, 7.203, 10.295], [4.877, 1.518, 11.847], [6.978, 8.661, 11.81], [6.201, 0.14, 6.338], [4.479, 6.776, 9.005], [1.303, 7.193, 11.923], [0.581, 1.501, 10.334], [4.22, 1.172, 8.658], [3.203, 0.986, 9.906], [7.399, 4.626, 5.402], [4.439, 8.884, 5.464], [8.222, 4.952, 7.849], [5.248, 6.187, 5.367], [5.689, 1.324, 9.358], [1.017, 6.368, 7.843], [5.783, 4.693, 5.785], [9.318, 7.638, 8.471], [0.59, 5.758, 12.372], [0.166, 4.459, 11.444], [3.608, 9.696, 11.877], [3.491, 0.748, 11.499], [10.212, 0.472, 12.548], [8.778, 4.847, 6.302], [6.496, 10.09, 11.185], [7.301, 9.563, 6.841], [8.658, 9.953, 6.062], [0.551, 3.148, 12.366], [2.878, 7.288, 12.382], [10.303, 7.266, 7.227], [7.468, 2.021, 11.316], [10.142, 0.188, 8.158], [4.367, 7.405, 7.532], [8.142, 3.117, 10.324], [7.586, 9.566, 8.444], [0.325, 8.695, 6.573], [10.347, 1.604, 8.925], [0.586, 2.57, 6.298], [9.144, 4.21, 10.961], [6.732, 8.081, 6.439], [9.496, 9.5, 10.442], [4.274, 7.872, 10.161], [8.765, 9.42, 22.696], [5.266, 6.697, 22.895], [1.767, 8.171, 24.281], [2.266, 0.894, 18.63], [3.508, 1.776, 24.705], [0.013, 0.335, 23.175], [5.259, 4.168, 22.699], [0.013, 5.584, 23.182], [8.997, 4.144, 13.611], [5.268, 8.171, 24.286], [1.423, 5.557, 18.841], [10.046, 7.957, 17.523], [7.014, 0.333, 23.182], [10.357, 5.393, 20.972], [7.012, 1.773, 24.71], [7.033, 10.14, 20.92], [0.016, 9.466, 24.648], [1.764, 6.697, 22.893], [7.029, 5.227, 20.855], [8.886, 9.406, 20.412], [1.763, 1.447, 22.889], [3.193, 3.022, 20.556], [8.76, 2.92, 24.286], [1.68, 4.467, 20.564], [3.312, 5.591, 21.125], [6.268, 4.658, 17.096], [6.79, 6.182, 18.94], [4.768, 3.267, 15.434], [1.76, 2.919, 24.282], [7.019, 9.467, 24.658], [7.104, 2.734, 20.992], [1.209, 9.667, 16.983], [3.516, 7.027, 24.705], [5.418, 2.187, 19.077], [3.209, 8.331, 20.447], [5.096, 9.431, 20.615], [10.444, 4.244, 15.076], [3.062, 0.09, 17.057], [0.012, 1.772, 24.706], [3.514, 5.584, 23.18], [8.765, 6.697, 22.894], [2.431, 5.466, 16.978], [1.912, 1.445, 20.421], [8.763, 1.45, 22.893], [8.716, 3.745, 20.439], [8.253, 7.715, 19.577], [3.518, 9.469, 24.656], [0.017, 7.024, 24.709], [5.632, 7.601, 20.049], [10.066, 6.611, 19.097], [5.271, 9.418, 22.7], [5.264, 1.446, 22.896], [0.444, 2.864, 20.489], [8.767, 8.171, 24.283], [7.013, 5.582, 23.183], [3.469, 0.258, 21.14], [5.846, 7.335, 17.358], [3.513, 0.333, 23.179], [7.004, 4.215, 24.66], [1.77, 9.418, 22.695], [3.413, 7.075, 18.063], [5.26, 2.921, 24.284], [0.343, 0.046, 21.036], [8.645, 5.234, 18.849], [5.386, 3.615, 20.577], [8.754, 4.17, 22.702], [7.018, 7.023, 24.71], [1.76, 4.168, 22.699], [8.681, 1.646, 17.169], [0.006, 4.215, 24.656], [3.509, 4.218, 24.657], [3.925, 6.415, 15.863], [1.584, 8.936, 20.928], [0.402, 8.426, 12.447], [6.642, 4.437, 14.566], [3.993, 6.706, 19.853], [9.762, 10.152, 18.693], [4.834, 10.245, 18.796], [8.77, 5.428, 15.552], [4.03, 8.876, 16.433], [4.866, 1.111, 16.889], [10.222, 9.478, 17.337], [0.728, 5.695, 16.198], [8.832, 2.55, 18.85], [4.424, 7.47, 16.865], [6.255, 3.752, 15.921], [7.692, 6.359, 13.339], [2.774, 1.607, 15.692], [7.14, 2.522, 16.099], [10.055, 2.732, 16.159], [7.073, 0.556, 18.01], [9.369, 10.27, 16.349], [5.042, 5.148, 19.271], [8.03, 5.229, 14.199], [3.146, 3.574, 17.325], [3.261, 3.04, 15.875], [0.096, 8.042, 20.453], [5.634, 0.966, 18.197]]}, "structure_after_r2SCAN": {"cell_angstrom": [10.5, 10.5, 30.0], "elements": "O Si O O Si O O O Si O O O Si Si O O Si O O Si Si Si O O O O O O O Si Si O O Si O Si Si O Si O O O O O O O Si O O Si O Si O Si O Si O O O Si O O O Si O O Si Si O O O O O O Hf O O Hf O Hf O Hf O O Hf O O O O O O Hf O O Hf Hf O O Hf O Hf O O O O O O Hf Hf Hf O Hf O Hf Hf O Hf O O O O Hf O O O Hf Hf O O Hf O O O Hf O O Hf O O O Hf O O O Ga O O Ga O O O O O P O O P P O O O O O O O P O P O P", "tags": "11101001111001111000000001101101110011010000100011111010011010010000101122212222121121212211212111112211211111222112112211221221122212111222122111111111111111111111111111", "positions_angstrom": [[2.182, 4.697, 14.704], [9.68, 9.523, 12.067], [5.973, 6.179, 9.167], [5.727, 4.44, 7.377], [4.026, 8.214, 11.72], [9.86, 3.636, 5.978], [4.069, 10.345, 7.716], [7.583, 7.833, 10.486], [0.71, 1.635, 11.959], [6.82, 3.845, 9.724], [5.462, 8.075, 12.444], [3.89, 1.062, 5.374], [5.192, 7.603, 6.162], [6.182, 0.98, 10.929], [1.055, 4.644, 10.047], [3.243, 5.716, 9.146], [1.652, 5.965, 9.277], [2.062, 2.992, 5.726], [9.553, 6.292, 6.136], [6.739, 4.906, 8.535], [4.602, 10.347, 6.171], [10.162, 10.208, 6.604], [0.714, 2.523, 7.914], [4.682, 3.587, 5.29], [3.867, 2.398, 7.632], [8.272, 9.159, 12.759], [2.258, 1.421, 12.334], [0.279, 1.008, 5.806], [8.86, 2.228, 9.078], [8.499, 8.658, 9.447], [3.622, 2.554, 6.013], [1.253, 7.188, 10.282], [4.891, 1.413, 11.854], [7.003, 8.464, 11.901], [6.201, 0.14, 6.338], [4.479, 6.776, 9.005], [1.25, 7.215, 11.895], [0.534, 1.595, 10.363], [4.22, 1.172, 8.658], [3.172, 1.043, 9.889], [7.399, 4.626, 5.402], [4.439, 8.884, 5.464], [8.222, 4.952, 7.849], [5.248, 6.187, 5.367], [5.683, 1.241, 9.374], [1.017, 6.368, 7.843], [5.783, 4.693, 5.785], [9.318, 7.638, 8.471], [0.478, 5.756, 12.356], [0.118, 4.436, 11.351], [3.413, 9.7, 11.817], [3.457, 0.769, 11.47], [10.251, 0.484, 12.566], [8.778, 4.847, 6.302], [6.499, 9.954, 11.205], [7.301, 9.563, 6.841], [8.658, 9.953, 6.062], [0.431, 3.208, 12.417], [2.808, 7.277, 12.364], [10.303, 7.266, 7.227], [7.466, 1.937, 11.27], [10.142, 0.188, 8.158], [4.367, 7.405, 7.532], [8.094, 3.032, 10.251], [7.586, 9.566, 8.444], [0.325, 8.695, 6.573], [10.347, 1.604, 8.925], [0.586, 2.57, 6.298], [9.142, 4.144, 10.809], [6.732, 8.081, 6.439], [9.496, 9.519, 10.441], [4.232, 7.876, 10.151], [8.586, 9.998, 22.275], [5.087, 7.275, 22.474], [1.588, 8.749, 23.86], [2.15, 1.498, 18.207], [3.329, 2.353, 24.284], [-0.166, 0.912, 22.754], [5.08, 4.745, 22.278], [-0.166, 6.161, 22.761], [8.653, 4.61, 13.282], [5.089, 8.748, 23.865], [1.241, 6.206, 18.425], [9.895, 8.623, 17.092], [6.835, 0.911, 22.761], [10.182, 5.994, 20.556], [6.833, 2.35, 24.289], [6.86, 10.76, 20.517], [-0.163, 10.044, 24.227], [1.585, 7.274, 22.472], [6.85, 5.847, 20.436], [8.712, 10.035, 19.98], [1.583, 2.025, 22.468], [3.01, 3.632, 20.149], [8.581, 3.497, 23.865], [1.499, 5.083, 20.134], [3.133, 6.196, 20.707], [6.151, 5.33, 16.749], [6.609, 6.827, 18.535], [4.591, 3.982, 15.097], [1.581, 3.496, 23.861], [6.84, 10.044, 24.237], [6.946, 3.364, 20.505], [1.038, 10.343, 16.524], [3.336, 7.605, 24.284], [5.207, 2.823, 18.641], [3.029, 8.942, 20.046], [4.924, 10.053, 20.189], [10.304, 4.943, 14.555], [2.89, 0.751, 16.585], [-0.167, 2.35, 24.285], [3.335, 6.161, 22.759], [8.586, 7.275, 22.473], [2.22, 6.143, 16.555], [1.752, 2.054, 19.99], [8.584, 2.028, 22.472], [8.561, 4.374, 19.984], [8.075, 8.37, 19.124], [3.339, 10.047, 24.236], [-0.162, 7.602, 24.288], [5.444, 8.22, 19.657], [9.893, 7.258, 18.653], [5.092, 9.995, 22.279], [5.085, 2.024, 22.475], [0.282, 3.475, 20.052], [8.588, 8.748, 23.862], [6.834, 6.16, 22.762], [3.292, 0.855, 20.716], [5.653, 7.993, 16.967], [3.334, 0.911, 22.758], [6.824, 4.793, 24.239], [1.591, 9.996, 22.274], [3.216, 7.747, 17.653], [5.081, 3.499, 23.864], [0.176, 0.65, 20.625], [8.473, 5.889, 18.429], [5.204, 4.237, 20.145], [8.575, 4.747, 22.281], [6.838, 7.601, 24.29], [1.581, 4.746, 22.278], [8.531, 2.357, 16.668], [-0.174, 4.793, 24.235], [3.33, 4.796, 24.236], [3.752, 7.063, 15.463], [1.401, 9.545, 20.5], [0.34, 8.414, 12.453], [6.387, 5.256, 14.225], [3.804, 7.325, 19.437], [9.631, 10.781, 18.288], [4.742, 10.863, 18.367], [8.641, 6.27, 14.94], [3.852, 9.526, 16.007], [4.711, 1.753, 16.451], [10.062, 10.147, 16.911], [0.526, 6.364, 15.766], [8.716, 3.23, 18.356], [4.236, 8.125, 16.462], [6.069, 4.467, 15.547], [7.496, 6.804, 12.676], [2.599, 2.305, 15.277], [6.979, 3.253, 15.627], [9.903, 3.46, 15.686], [6.933, 1.273, 17.562], [9.197, 10.948, 15.941], [4.853, 5.784, 18.861], [7.814, 5.814, 13.73], [2.929, 4.245, 16.949], [3.075, 3.731, 15.499], [-0.096, 8.646, 20.056], [5.478, 1.613, 17.759]]}, "run_times": ["melt and quench of 2 cells with the learned potential PET-MAD, 64 runs (170 atoms): 2,056 to 5,456 s each on 4 vCPUs (AMD EPYC, Intel Xeon).", "r²SCAN relaxation, 127 runs (170 atoms): 117 to 1,226 s each on 16 vCPUs (AMD EPYC, Intel Xeon).", "HSE06 single point, 4 runs (170 atoms): 515 to 1,251 s each on 16 vCPUs (AMD EPYC, Intel Xeon)."]}